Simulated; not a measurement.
{"formula": "Al4CO4", "space_group": "Cmc2_1", "property": "point defect", "of": {"defect": "F on O's site", "site": ["O", "4a", 0, 0.4418, 0.7008]}, "method": {"name": "r²SCAN supercell at one k-point, searched from several starting structures in PBEsol, corrected for its size, and set against HSE06's band edges", "program": "VASP 6.6.1, with our DFT code for the band edges and the permittivity, and pydefect 0.10.1 for the correction", "known_error": "Twenty donors' levels were 0.15 eV from measured ones on average, but the seven deeper than 0.1 eV were 0.4 off and the worst 1.4; formation energies were 0.5 eV off for Schottky and Frenkel pairs, nearly all in halides, and a like calculation of neutral oxygen vacancies was 0.8 eV off."}, "notes": ["Charges from +1 to −1 were calculated, in a supercell of 72 atoms whose images lie 10.3 Å apart. There, at one mean-value k-point, away from Γ, VASP relaxed twelve defect structures with PBEsol, and then, with r²SCAN, the best at each charge that the defect held. A relaxation stops, often at its first step in the second functional, once it is predicted to gain under 4 meV more in the first or 8 meV in the second, and that gain is counted. One that runs out of steps may have up to 50 meV left. The size correction (after Kumagai and Oba) uses a static permittivity of 5.7 to 6.3 by axis. Of three sites it is on the one that is lowest at a charge of +1, by 0.02 and 0.15 eV in PBEsol. Its other charges were started only there, and on another site its levels may differ.", "The remaining notes are on the crystal's structure and ground state.", "The gap in r²SCAN is typically 20 to 30% too narrow, by our tests."], "caution": "Some of these results are doubtful; see the notes after them.", "values": {"host_band_gap_eV": 5.18, "stable_charges": null, "transition_levels": [{"charges": "+1/0", "above_valence_band_eV": null, "below_conduction_band_eV": null}, {"charges": "0/-1", "above_valence_band_eV": null, "below_conduction_band_eV": null}], "formation_energy_with_fermi_level_at_valence_band_top_eV": {"+1": -2.37, "0": null, "-1": 6.81}, "formation_energy_with_fermi_level_in_mid_gap_eV": 0.22, "growth_for_these_energies": {"favours_the_defect": "most", "chemical_potentials_from_elements_at_0_K_eV": {"F": -5.16, "O": -5.52}, "in_equilibrium_with": ["elemental Al", "solid Al₄C₃ from the Materials Project", "solid AlF₃ from the Materials Project"]}, "unpaired_electrons": {"+1": 0, "0": 1, "-1": 0}}, "structure": {"cell": {"a": 5.738, "b": 8.539, "c": 9.095}, "sites": [["Al", "4a", 0, 0.0619, 0], ["Al", "4a", 0, 0.3986, 0.0804], ["Al", "8b", 0.2288, 0.3359, 0.7904], ["C", "4a", 0, 0.1952, 0.1747], ["O", "4a", 0, 0.1952, 0.8448], ["O", "4a", 0, 0.4418, 0.7008], ["O", "8b", 0.2449, 0.0652, 0.4661]], "relaxed_in": "r²SCAN", "starting_structure": "a measured one from the Crystallography Open Database"}, "ground_state": {"method": "r²SCAN", "program": "our DFT code", "energy_above_hull_meV_per_atom": 0, "magnetic_order": "none"}, "notes_on_the_results": {"notes": ["Aligned by the mean electrostatic potential, HSE06's valence-band top lies 0.62 eV below r²SCAN's, and its conduction-band bottom 0.22 eV above r²SCAN's, whose gap is 4.35 eV with the supercell's settings. Unless it is said below, a deep level stays put while those edges move, so its depth changes by that edge's shift.", "The charges' crossing (+1/−1) lies 4.59 eV above the valence-band top.", "At a charge of +1, it has 3 Al at 1.89 to 1.95 Å, where O had 3 Al at 1.75 to 1.79 Å. At a charge of −1, it has 3 Al at 2.22 to 2.43 Å and 1 O at 2.69 Å, where O had 3 Al at 1.75 to 1.79 Å and 1 O at 2.79 Å, and lies 1.7 Å off the site. At a charge of 0 the defect has the localised electron. 35% of its orbital is on one Al, with 16% on one C and 24% in all on three O nearby. The Al's 2 bonds to O, of 1.78 to 1.81 Å, lengthen by 0.06 Å, its bond to C, of 1.87 Å, lengthens by 0.06 Å, and its bond to F, of 1.95 Å, lengthens by 0.80 Å. The Al moves 0.71 Å relative to those neighbours.", "The following capture's numbers are only for information, and aren't settled, since the energy of one of its two charges isn't. At a charge of 0 the defect can capture a hole from the valence-band top, which frees 4.12 eV. The atoms then move, by 3.9 amu^½ Å in mass-weighted distance, and give 1.58 eV to phonons, so the emission peaks at 2.54 eV. Of that relaxation, 0.22 eV is the correction for the cell's size, mostly for the ions' polarisation beyond it. The motion and its forces are only those within the cell. By the forces that set off that motion, the phonons' mean energy is 56 meV, and so the Huang–Rhys factor is 28. That makes the band 0.70 eV wide at half its height in the cold, and 0.78 eV at 300 K. The two states' parabolas cross 1.0 eV up, which is the classical barrier to capture without light. Any error in HSE06's gap passes into these energies.", "At a charge of 0 the electron is loosely trapped. In our tests such ones came out up to 1.1 eV deeper than in HSE06, so that charge's energy and levels aren't settled.", "These numbers aren't settled, and are only for information. The charges that came out stable are +1, 0 and −1. With the Fermi level at the valence-band top, the formation energy came out at 1.75 eV at a charge of 0. A localised carrier's energy is from an orbital of the distorted cell without it, and moves with its band edge from r²SCAN to HSE06. Counted from the valence-band top, the runs put the level (+1/0) at 4.12 eV and the level (0/−1) at 5.06 eV.", "F₂ and O₂ are taken as no richer than at 1000 K and 1 bar, and all else is at 0 K. With the Fermi level less than 2.37 eV above the valence-band top its energy is below zero, so it would form until it had pushed the Fermi level back.", "Only the nearest neighbours are listed, so longer bonds may be left out. HSE06 often makes so wide a gap too narrow, by a few tenths of an eV or, in the widest, by over 2 eV, so levels may lie further from one edge or both than is given, and one just inside the true gap may be missed. The edges' error also passes into the formation energies of charged states, and of those with a shallow or localised carrier."]}, "run_times": {"this_property": ["Our DFT code, r²SCAN single point (18 atoms, 48 k-points): 21 s on 4 vCPUs (Intel Xeon).", "Our DFT code, HSE06 single point with band energies (18 atoms, 32 k-points, bands at 2 k-points): 55 s on 16 vCPUs (Intel Xeon).", "Our DFT code, r²SCAN single point with band energies (18 atoms, 108 k-points, bands at 4 k-points): 9 s on 4 vCPUs (AMD EPYC).", "Our DFT code, r²SCAN DFPT Γ-point phonons, permittivity and Born charges with their ground state (18 atoms, 48 k-points, further k-points of its own for the field's response): 18 s on 16 vCPUs (AMD EPYC).", "pydefect, finite-size charge corrections, 14 runs: 2 to 3 s each on 4 vCPUs (AMD EPYC), summing to 35 s.", "Its runs, timed or not, include those on the perfect crystal, and any on an element, but not those behind its hull of competing phases."]}}